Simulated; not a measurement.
{"material": "amorphous SiO₂/largely crystalline HfO₂ with an oxide layer of 50% La and 50% Ta", "family": "dipole layers between amorphous silica and largely crystalline hafnia", "design": {"dopant": "La", "codopant": "Ta", "share": 50}, "added_cations_1e14_per_cm2": {"La": 3.63, "Ta": 3.63}, "method": "Learned potentials made this structure. NEP89 quenched the two films, and PET-MAD relaxed them, and then, with every mass set to 25 u, melted the middle of the stack at 5000 K, held it at 3200 K for 4.5 ps, cooled it to 1400 K in 9 ps and then to 100 K, and relaxed it. r²SCAN at 500 eV (PAW, Γ point, dipole correction) then relaxed it for up to 12 steps, towards 0.12 eV/Å. Atoms tagged 0 stayed where the potentials put them, and those tagged 2 moved as one body. The undoped stacks' and crystalline oxides' values were calculated beforehand in the DFT code, with the same PAW files. A threshold shift is the vacuum step of a blank, which is the same stack with a layer of HfO₂, less this stack's.", "check_against_measurements": "This method missed its check: for six elements, differences between mean shifts were 0.32 V off, where 0.25 was allowed and predicting no change gives 0.44. That supports a large change's direction, and not its size. The other quantities are unchecked.", "limits": "There is no silicon channel, gate metal or fixed charge, and the layer was put at the interface by hand. The potentials have no explicit long-range electrostatics. PET-MAD's energies favour large dipoles more than r²SCAN's do, so it probably exaggerates differences between layers. The slab's free faces can set its gap. The melt's height is fixed by an assumed volume for each oxide, which the added thickness mostly repeats.", "note": "This is one small glass. Its step scatters from glass to glass by 0.6 to 1.2 V, depending on the layer, so only the mean of many is a prediction. A state's shares are as the DFT code divides it among the atoms, and another division would give other shares.", "zero_of_the_shifts": "The blank only adds HfO₂ to HfO₂, which should shift nothing, yet its vacuum step lies 0.26 ± 0.05 V from that of the stack with no layer, for an unknown cause. So the zero of these shifts is unsure by about that much, and those from the blank were mostly more negative than the measured ones.", "threshold_shift_of_all_cells_V": {"mean": -0.384, "standard_error": 0.066, "cells": 128, "mean_from_the_stack_with_no_layer": -0.119}, "r2SCAN": {"vacuum_step_hafnia_less_silica_eV": -1.25, "slab_gap_eV": 4.003, "highest_filled_state_shares": {"Si": 0.0, "O": 0.94, "Hf": 0.05, "Ta": 0.0, "La": 0.0}, "lowest_empty_state_shares": {"Si": 0.0, "O": 0.4, "Hf": 0.14, "Ta": 0.36, "La": 0.1}, "threshold_shift_V": -0.223, "largest_force_left_eV_per_angstrom": 0.262, "dopants": {"La": {"effective_coordination_number": 5.4, "oxygen_bond_angstrom": 2.409, "share_of_its_oxygens_on_Si": 0.29, "share_of_its_oxygens_on_Hf": 0.48}, "Ta": {"effective_coordination_number": 4.15, "oxygen_bond_angstrom": 1.879, "share_of_its_oxygens_on_Si": 0.12, "share_of_its_oxygens_on_Hf": 0.47}}, "Si_O_Si_bridges": 43, "oxygens_on_one_Si": 10, "O_O_bonds": 0}, "structure_from_the_learned_potentials": {"cell_angstrom": [10.5, 10.5, 30.0], "elements": "Si Si O O O O O Si O O Si O O O Si O O O Si O O Si Si O O O O Si O O O O Si O Si O Si O Si O O O O O Si O Si Si Si O O Si Si O O O O O O Si O O O O O Si O Si Si O Si O O O O Hf O Hf Hf Hf O O O O O O Hf Hf Hf O O O Hf Hf Hf O O O O O Hf O O O O Hf Hf O O Hf O Hf O O O Hf Hf O O O Hf Hf O O Hf O Hf Hf O Hf O Hf O O O O O O O O O O O O O Ta O O O O O O O Ta O O O O O La O Ta La La La Ta O O", "tags": "000111010100000011001001000110110001111011011111100000000101101100010110222122122112112112122112112122221111222212121212121111222122111111112222111111111111111111111111", "positions_angstrom": [[7.484, 8.54, 6.361], [7.099, 0.85, 6.349], [1.597, 6.34, 6.018], [5.418, 0.366, 12.11], [5.322, 2.473, 10.556], [8.393, 5.894, 12.28], [4.735, 9.194, 9.027], [9.912, 9.538, 13.303], [6.748, 2.186, 5.483], [8.846, 8.503, 12.647], [2.865, 2.581, 6.486], [6.34, 3.605, 7.593], [8.898, 7.745, 6.407], [1.711, 3.65, 6.049], [1.023, 4.974, 6.66], [5.766, 0.5, 7.249], [7.838, 4.741, 18.259], [0.304, 5.136, 12.921], [5.43, 6.338, 6.124], [4.28, 2.982, 5.845], [4.844, 4.622, 12.088], [6.027, 9.98, 8.499], [9.657, 0.68, 8.179], [8.95, 3.315, 13.144], [5.428, 6.012, 7.739], [2.886, 7.628, 7.975], [1.308, 4.886, 8.262], [5.189, 7.638, 17.268], [0.355, 7.881, 10.709], [9.919, 5.189, 6.468], [6.425, 7.603, 12.253], [10.301, 1.739, 11.528], [6.574, 5.019, 8.376], [10.076, 2.051, 8.974], [5.82, 3.424, 6.052], [1.591, 3.158, 10.213], [6.238, 1.23, 10.998], [5.647, 6.464, 16.16], [1.58, 8.441, 11.593], [6.456, 7.503, 5.694], [6.637, 0.296, 9.75], [9.661, 4.111, 10.728], [7.07, 8.876, 7.909], [2.956, 5.262, 14.353], [9.409, 4.646, 12.255], [6.347, 4.806, 9.943], [9.013, 1.8, 12.505], [5.031, 4.081, 10.621], [7.94, 7.419, 11.789], [3.097, 2.569, 8.085], [2.08, 8.963, 5.889], [1.762, 10.338, 6.719], [2.645, 7.499, 6.37], [8.332, 1.097, 7.369], [2.472, 10.2, 8.163], [7.482, 9.965, 5.549], [10.321, 6.966, 8.419], [2.667, 8.876, 10.451], [4.007, 6.961, 5.681], [9.777, 8.133, 9.535], [2.271, 7.498, 12.686], [2.395, 1.121, 5.965], [9.622, 9.746, 9.104], [3.734, 4.496, 9.689], [0.201, 0.15, 7.049], [9.241, 6.435, 7.297], [7.943, 5.784, 7.989], [0.037, 2.789, 10.328], [3.154, 8.936, 8.897], [8.359, 7.666, 10.228], [2.434, 3.823, 9.004], [5.884, 4.93, 5.396], [5.569, 4.213, 22.587], [5.571, 7.713, 22.58], [8.096, 0.72, 22.781], [0.148, 7.575, 20.529], [8.093, 7.718, 22.778], [4.312, 0.713, 24.164], [5.838, 0.975, 20.457], [9.562, 4.215, 24.176], [2.842, 7.71, 22.771], [6.476, 8.622, 17.434], [4.054, 5.957, 20.984], [0.322, 0.726, 22.583], [5.649, 4.124, 19.432], [1.097, 7.018, 18.819], [4.314, 4.211, 24.17], [0.609, 4.296, 20.295], [2.766, 9.725, 18.663], [5.602, 2.465, 24.544], [4.454, 3.353, 17.098], [0.318, 4.213, 22.593], [9.562, 7.716, 24.165], [8.922, 3.769, 16.817], [3.975, 3.994, 20.565], [3.163, 2.459, 24.599], [10.206, 8.858, 14.738], [1.422, 5.97, 21.083], [0.354, 9.468, 24.527], [4.069, 8.953, 19.925], [1.73, 9.464, 23.06], [0.32, 7.712, 22.583], [2.846, 0.716, 22.774], [3.163, 9.461, 24.585], [1.129, 9.179, 17.521], [0.179, 1.051, 20.477], [7.848, 4.371, 20.288], [6.871, 6.022, 20.966], [8.412, 5.971, 24.598], [9.566, 0.717, 24.168], [5.573, 0.723, 22.585], [1.726, 2.463, 23.073], [4.217, 8.905, 14.151], [5.602, 9.464, 24.532], [7.025, 2.474, 20.981], [6.978, 5.966, 23.07], [5.474, 1.617, 16.999], [8.094, 4.216, 22.79], [6.947, 3.182, 16.53], [3.164, 5.966, 24.596], [5.21, 7.366, 20.538], [6.981, 9.468, 23.068], [1.516, 2.515, 21.018], [8.93, 8.281, 19.976], [7.862, 9.44, 18.838], [9.578, 2.878, 20.248], [4.311, 7.71, 24.16], [1.726, 5.96, 23.072], [8.415, 9.467, 24.596], [5.859, 4.757, 17.56], [0.353, 5.968, 24.544], [6.978, 2.467, 23.075], [4.192, 1.974, 20.421], [8.778, 9.835, 16.892], [6.69, 9.553, 20.675], [7.035, 9.606, 14.497], [5.254, 6.619, 18.566], [3.763, 8.417, 17.14], [1.18, 9.48, 20.68], [9.366, 0.277, 19.154], [8.414, 2.466, 24.604], [5.602, 5.965, 24.536], [0.354, 2.463, 24.547], [2.843, 4.212, 22.787], [9.079, 7.319, 17.531], [1.183, 5.197, 14.604], [9.492, 5.573, 20.397], [1.242, 6.711, 15.895], [1.319, 0.926, 18.755], [0.857, 9.636, 12.519], [6.518, 0.784, 18.526], [1.055, 3.624, 15.481], [1.153, 0.628, 15.902], [5.471, 10.214, 13.884], [5.084, 1.041, 15.129], [3.767, 0.705, 17.683], [9.836, 2.081, 17.11], [9.49, 5.365, 15.734], [0.067, 4.527, 18.06], [4.441, 6.573, 13.048], [7.624, 1.658, 11.703], [10.389, 0.235, 17.27], [2.048, 9.004, 15.259], [2.139, 2.702, 17.322], [8.106, 7.872, 15.522], [0.114, 6.358, 17.419], [9.258, 0.533, 13.478], [2.495, 4.116, 19.251]]}, "structure_after_r2SCAN": {"cell_angstrom": [10.5, 10.5, 30.0], "elements": "Si Si O O O O O Si O O Si O O O Si O O O Si O O Si Si O O O O Si O O O O Si O Si O Si O Si O O O O O Si O Si Si Si O O Si Si O O O O O O Si O O O O O Si O Si Si O Si O O O O Hf O Hf Hf Hf O O O O O O Hf Hf Hf O O O Hf Hf Hf O O O O O Hf O O O O Hf Hf O O Hf O Hf O O O Hf Hf O O O Hf Hf O O Hf O Hf Hf O Hf O Hf O O O O O O O O O O O O O Ta O O O O O O O Ta O O O O O La O Ta La La La Ta O O", "tags": "000111010100000011001001000110110001111011011111100000000101101100010110222122122112112112122112112122221111222212121212121111222122111111112222111111111111111111111111", "positions_angstrom": [[7.484, 8.54, 6.361], [7.099, 0.85, 6.349], [1.597, 6.34, 6.018], [5.644, 0.408, 12.194], [5.281, 2.45, 10.551], [8.646, 6.058, 12.343], [4.735, 9.194, 9.027], [9.776, 9.641, 13.193], [6.748, 2.186, 5.483], [8.751, 8.757, 12.33], [2.865, 2.581, 6.486], [6.34, 3.605, 7.593], [8.898, 7.745, 6.407], [1.711, 3.65, 6.049], [1.023, 4.974, 6.66], [5.766, 0.5, 7.249], [7.987, 4.913, 18.479], [0.441, 5.01, 13.108], [5.43, 6.338, 6.124], [4.28, 2.982, 5.845], [4.808, 4.652, 12.05], [6.027, 9.98, 8.499], [9.657, 0.68, 8.179], [8.915, 3.407, 13.133], [5.428, 6.012, 7.739], [2.886, 7.628, 7.975], [1.308, 4.886, 8.262], [5.438, 7.674, 17.388], [0.342, 7.922, 10.667], [9.919, 5.189, 6.468], [6.452, 7.51, 12.101], [10.321, 1.807, 11.563], [6.574, 5.019, 8.376], [10.076, 2.051, 8.974], [5.82, 3.424, 6.052], [1.62, 3.127, 10.195], [6.293, 1.271, 10.98], [5.99, 6.494, 16.355], [1.485, 8.588, 11.565], [6.456, 7.503, 5.694], [6.635, 0.296, 9.744], [9.784, 4.195, 10.774], [7.07, 8.876, 7.909], [3.106, 5.6, 14.25], [9.547, 4.711, 12.323], [6.35, 4.78, 9.936], [8.99, 1.908, 12.481], [5.025, 4.061, 10.608], [7.988, 7.452, 11.706], [3.097, 2.569, 8.085], [2.08, 8.963, 5.889], [1.762, 10.338, 6.719], [2.645, 7.499, 6.37], [8.332, 1.097, 7.369], [2.472, 10.2, 8.163], [7.482, 9.965, 5.549], [10.321, 6.966, 8.419], [2.669, 8.888, 10.458], [4.007, 6.961, 5.681], [9.756, 8.136, 9.499], [2.126, 7.699, 12.724], [2.395, 1.121, 5.965], [9.603, 9.751, 9.089], [3.743, 4.511, 9.66], [0.201, 0.15, 7.049], [9.241, 6.435, 7.297], [7.943, 5.784, 7.989], [0.055, 2.815, 10.332], [3.154, 8.936, 8.897], [8.353, 7.585, 10.119], [2.44, 3.822, 8.998], [5.884, 4.93, 5.396], [5.482, 4.291, 22.786], [5.484, 7.792, 22.78], [8.01, 0.798, 22.981], [0.077, 7.58, 20.736], [8.007, 7.796, 22.978], [4.226, 0.791, 24.364], [5.778, 1.04, 20.642], [9.475, 4.294, 24.376], [2.756, 7.788, 22.971], [6.686, 8.693, 17.584], [4.077, 6.129, 21.119], [0.235, 0.804, 22.782], [5.782, 4.252, 19.614], [1.247, 7.282, 19.072], [4.227, 4.289, 24.369], [0.612, 4.357, 20.537], [3.054, 9.7, 18.458], [5.516, 2.543, 24.744], [4.68, 3.425, 17.247], [0.231, 4.292, 22.793], [9.476, 7.795, 24.365], [9.196, 3.819, 17.205], [4.174, 4.164, 20.827], [3.076, 2.537, 24.798], [10.095, 8.8, 14.536], [1.417, 6.051, 21.285], [0.267, 9.546, 24.727], [4.163, 9.1, 19.938], [1.644, 9.542, 23.26], [0.233, 7.79, 22.782], [2.76, 0.794, 22.973], [3.077, 9.539, 24.785], [1.326, 9.172, 17.384], [0.347, 0.889, 20.619], [7.895, 4.448, 20.484], [6.854, 6.132, 21.19], [8.326, 6.05, 24.797], [9.479, 0.795, 24.367], [5.486, 0.802, 22.784], [1.64, 2.542, 23.272], [4.195, 9.083, 14.045], [5.515, 9.542, 24.731], [6.938, 2.546, 21.194], [6.892, 6.044, 23.269], [5.712, 1.723, 17.086], [8.007, 4.295, 22.99], [7.23, 3.194, 16.824], [3.077, 6.044, 24.795], [5.302, 7.494, 20.691], [6.894, 9.546, 23.268], [1.399, 2.52, 21.181], [8.93, 8.384, 20.048], [7.935, 9.649, 18.996], [9.476, 3.125, 20.281], [4.224, 7.789, 24.359], [1.639, 6.039, 23.272], [8.328, 9.545, 24.796], [6.079, 4.835, 17.732], [0.266, 6.046, 24.743], [6.892, 2.545, 23.274], [4.176, 2.105, 20.518], [8.953, 9.883, 17.042], [6.673, 9.624, 20.881], [7.072, 9.254, 14.487], [5.378, 6.712, 18.717], [4.028, 8.428, 17.098], [1.067, 9.543, 21.061], [9.443, 0.445, 19.3], [8.328, 2.544, 24.803], [5.515, 6.043, 24.736], [0.268, 2.541, 24.746], [2.756, 4.29, 22.987], [9.378, 7.299, 17.638], [1.427, 5.183, 14.745], [9.506, 5.735, 20.656], [1.427, 6.763, 15.95], [1.521, 0.734, 18.859], [0.736, 9.806, 12.411], [6.559, 0.88, 18.732], [1.748, 3.709, 15.736], [0.967, 0.509, 15.688], [5.648, 10.201, 13.946], [5.529, 1.039, 15.232], [3.938, 0.788, 17.629], [10.288, 2.197, 17.332], [9.844, 5.199, 15.945], [0.309, 4.704, 18.362], [4.349, 6.742, 12.646], [7.694, 1.83, 11.527], [10.601, 0.255, 17.303], [1.984, 9.001, 15.015], [2.4, 2.798, 17.789], [8.271, 7.778, 15.713], [0.468, 6.485, 17.612], [9.117, 0.628, 13.466], [2.603, 4.228, 19.605]]}, "run_times": ["melt and quench of 2 cells with the learned potential PET-MAD, 64 runs (168 atoms): 2,310 to 6,753 s each on 4 vCPUs (AMD EPYC, Intel Xeon).", "r²SCAN relaxation, 128 runs (168 atoms): 128 to 709 s each on 16 vCPUs (AMD EPYC, Intel Xeon).", "HSE06 single point, 4 runs (168 atoms): 451 to 754 s each on 16 vCPUs (AMD EPYC)."]}